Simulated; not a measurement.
{"material": "amorphous Zn₅₃Si₂₈W₁₉ oxide", "family": "amorphous oxide semiconductors", "design": {"base": "Zn", "second": "Si", "second_percent": 28, "third": "W", "third_percent": 19, "fourth": null, "fourth_percent": 0}, "nominal_atomic_percent": {"O": 62.41, "Si": 10.53, "W": 7.14, "Zn": 19.92}, "method": "One cell of this glass, which learned potentials quenched from the melt and DFT then relaxed. One cell's values scatter about the glass's. Springs kept the hot anions from pairing. So fast a quench leaves more disorder than a real glass has, and the composition may really crystallise or unmix. VASP then calculated the cells in r²SCAN+rVV10 at one k-point, without spin. A cell counts as relaxed if no force is over 0.15 eV/Å. A learned potential proposes how the ions follow a strain or a field, and directions in which it slides are pinned. That can leave one cell's modulus a fifth too high. The moduli are Voigt's averages, an upper bound. Neighbours are counted within 1.32 times the cation's usual distance to its three nearest anions, and their means are over the cations. The mean bond length averages each kind of bond's median. The formation energy is from the elements' crystals and molecules, whose runs had their own cutoff and k-meshes, with no correction. The electrons' responses are plain r²SCAN's. The spectrum is of independent electrons on a finer mesh, with the empty bands raised by HSE06's shift. Tauc's line is fitted where α is 30,000 to 200,000 per cm, and no gap is given where it ends well below the cells' lowest transitions. The index is at 633 nm, from ε∞ in a finite field, with that spectrum's dispersion.", "check_against_measurements": {"summary": "Against measurements on dense films and bulk glasses of oxides and oxynitrides, this method's mean error, and its root-mean-square error in a change, were: density 1% low and 5% (45 cases); Young's modulus 18% low and 21% (29 cases); index 1% high and 3% (34 cases); dielectric constant κ 3% low and 37% (76 cases); Tauc gap 13% low and 23% (31 cases, and 1 with no value). Over amorphous materials of all sorts, they were 1% high and 2% for 50 bond lengths, and 1% high and 13% for 53 coordination numbers. No formation energy or thermal conductivity was compared.", "properties": {"density": {"bar": "met", "least_change_taken_as_resolved": "12%"}, "Young's modulus": {"bar": "missed, with an error in a change of 21% (23% among films), against a bar of 11% and 64% for predicting no change", "least_change_taken_as_resolved": "26%"}, "refractive index": {"bar": "missed, with an error in a change of 4.1% among films, against a bar of 3.5% and 19% for predicting no change", "least_change_taken_as_resolved": "7%"}, "dielectric constant κ": {"bar": "missed, with an error in a change of 37% (45% among films), against a bar of 15% and 90% for predicting no change", "least_change_taken_as_resolved": "57%"}, "mean bond length": {"bar": "missed, with an error in a change of 2.7% among films, against a bar of 2% and 22% for predicting no change", "least_change_taken_as_resolved": "4%"}, "mean coordination number": {"bar": "missed, with an error in a change of 13% (15% among films), against a bar of 10% and 69% for predicting no change", "least_change_taken_as_resolved": "17%"}}}, "atoms_in_the_cell": {"O": 63, "Si": 11, "W": 7, "Zn": 20}, "density_g_per_cm3": 4.796, "youngs_modulus_gpa": 58.243, "mean_coordination": 4.395, "mean_bond_length_angstrom": 1.867, "formation_energy_ev_per_atom": -2.194, "static_dielectric_constant": 9.133, "refractive_index": 1.792, "bulk_modulus_gpa": 53.673, "shear_modulus_gpa": 22.076, "electronic_dielectric_constant": 3.112, "hse06_gap_between_levels_at_gamma_ev": 4.271, "failures": [], "structure_from_the_learned_potential": {"cubic_cell_side_angstrom": 11.135, "positions_angstrom": {"O": [[11.112, 5.8, 4.638], [10.528, 10.521, 1.286], [10.888, 8.22, 3.445], [3.78, 0.648, 10.93], [0.772, 1.595, 11.0], [6.324, 4.431, 8.78], [2.256, 10.047, 5.175], [9.431, 2.601, 2.021], [10.815, 0.351, 7.167], [9.626, 6.604, 9.932], [0.561, 6.732, 8.306], [1.113, 7.009, 0.264], [5.478, 9.786, 0.804], [8.033, 2.439, 7.825], [8.759, 9.928, 6.448], [5.95, 1.234, 6.017], [0.257, 0.241, 4.01], [1.688, 10.205, 10.858], [1.998, 1.683, 5.663], [6.98, 0.615, 10.416], [3.653, 6.332, 1.546], [8.596, 1.149, 4.479], [4.167, 0.591, 4.341], [0.624, 8.012, 5.975], [6.996, 7.836, 6.83], [5.305, 9.409, 8.824], [3.343, 3.381, 0.78], [5.181, 1.651, 8.798], [4.355, 4.222, 7.08], [4.907, 6.634, 8.219], [2.229, 8.627, 8.089], [0.23, 2.601, 8.584], [9.481, 7.902, 7.611], [2.542, 4.298, 4.477], [0.963, 5.368, 2.207], [5.304, 6.255, 4.793], [2.334, 8.833, 1.862], [7.326, 3.305, 0.046], [9.158, 5.52, 1.11], [1.186, 2.69, 2.706], [9.046, 9.927, 3.687], [7.31, 4.299, 2.68], [8.821, 7.659, 4.941], [10.048, 3.635, 10.721], [2.883, 2.611, 9.39], [6.492, 7.313, 10.56], [3.631, 8.103, 10.559], [9.771, 0.56, 9.851], [9.567, 5.303, 7.519], [4.85, 9.756, 6.033], [7.628, 0.286, 2.064], [2.036, 7.111, 3.782], [8.177, 9.331, 11.062], [7.825, 4.197, 5.611], [2.953, 0.388, 8.25], [10.76, 3.393, 4.634], [6.539, 10.514, 4.243], [8.41, 7.788, 2.237], [1.315, 4.236, 10.435], [2.335, 0.303, 2.488], [2.64, 6.461, 6.574], [10.858, 9.401, 9.675], [3.866, 4.955, 9.739]], "Si": [[9.197, 8.307, 3.47], [10.059, 6.586, 8.395], [4.854, 4.985, 8.442], [5.367, 11.069, 5.216], [7.912, 11.074, 3.623], [1.588, 7.422, 7.2], [3.748, 1.227, 9.434], [0.251, 2.968, 10.164], [2.929, 3.847, 10.466], [0.615, 7.288, 4.534], [8.424, 8.334, 6.413]], "W": [[2.273, 0.441, 4.393], [1.019, 4.186, 3.635], [11.112, 10.914, 10.794], [5.116, 7.854, 9.606], [2.132, 7.003, 1.841], [8.409, 3.881, 1.315], [7.057, 10.541, 0.512]], "Zn": [[1.359, 1.347, 7.525], [6.721, 5.149, 4.287], [5.483, 7.876, 5.736], [4.916, 2.424, 7.069], [7.845, 4.458, 7.664], [3.754, 5.411, 5.518], [3.498, 9.982, 0.565], [9.707, 4.8, 5.592], [10.377, 1.818, 3.439], [9.69, 1.664, 8.204], [6.846, 2.427, 9.508], [8.365, 7.311, 0.316], [10.851, 5.537, 11.116], [3.62, 9.857, 7.547], [1.48, 8.344, 9.942], [10.011, 9.918, 8.063], [0.805, 9.971, 2.517], [7.697, 2.218, 5.879], [10.146, 10.928, 5.447], [2.559, 1.709, 1.161]]}}, "structure_relaxed_by_dft": {"cubic_cell_side_angstrom": 11.064, "positions_angstrom": {"O": [[0.011, 5.725, 4.615], [10.443, 10.445, 1.31], [10.82, 8.113, 3.382], [3.78, 0.682, 10.903], [0.742, 1.606, 10.953], [6.251, 4.456, 8.727], [2.28, 9.943, 5.195], [9.393, 2.544, 1.992], [10.731, 0.35, 7.136], [9.562, 6.55, 9.89], [0.569, 6.681, 8.262], [1.128, 6.992, 0.286], [5.465, 9.672, 0.765], [7.957, 2.46, 7.75], [8.651, 9.854, 6.418], [5.897, 1.25, 5.948], [0.284, 0.199, 4.018], [1.684, 10.178, 10.791], [2.064, 1.665, 5.657], [6.924, 0.605, 10.303], [3.706, 6.292, 1.541], [8.556, 1.136, 4.444], [4.162, 0.537, 4.253], [0.588, 7.979, 5.93], [6.94, 7.702, 6.805], [5.304, 9.384, 8.793], [3.33, 3.42, 0.818], [5.129, 1.664, 8.717], [4.289, 4.219, 7.019], [4.823, 6.645, 8.13], [2.231, 8.582, 8.03], [0.215, 2.619, 8.533], [9.418, 7.84, 7.576], [2.575, 4.227, 4.415], [0.995, 5.339, 2.198], [5.263, 6.243, 4.696], [2.376, 8.796, 1.888], [7.255, 3.274, 0.024], [9.145, 5.487, 1.161], [1.17, 2.643, 2.645], [9.024, 9.85, 3.666], [7.269, 4.239, 2.632], [8.77, 7.586, 4.914], [9.918, 3.608, 10.663], [2.855, 2.63, 9.367], [6.443, 7.221, 10.501], [3.576, 8.062, 10.499], [9.686, 0.547, 9.783], [9.512, 5.242, 7.481], [4.848, 9.695, 6.015], [7.591, 0.267, 2.025], [2.067, 7.068, 3.776], [8.17, 9.251, 10.933], [7.759, 4.206, 5.547], [2.908, 0.393, 8.236], [10.715, 3.319, 4.629], [6.523, 10.41, 4.211], [8.291, 7.748, 2.222], [1.27, 4.237, 10.417], [2.324, 0.286, 2.474], [2.589, 6.414, 6.487], [10.794, 9.324, 9.627], [3.795, 4.992, 9.676]], "Si": [[9.132, 8.229, 3.441], [9.999, 6.526, 8.354], [4.781, 4.999, 8.373], [5.354, 10.988, 5.17], [7.881, 10.991, 3.583], [1.569, 7.389, 7.148], [3.719, 1.241, 9.397], [0.212, 2.967, 10.119], [2.896, 3.873, 10.433], [0.627, 7.224, 4.504], [8.352, 8.25, 6.384]], "W": [[2.28, 0.403, 4.387], [1.027, 4.131, 3.61], [11.035, 10.849, 10.743], [5.076, 7.817, 9.557], [2.178, 6.967, 1.84], [8.382, 3.83, 1.273], [7.038, 10.453, 0.465]], "Zn": [[1.336, 1.36, 7.488], [6.681, 5.144, 4.192], [5.437, 7.827, 5.693], [4.818, 2.414, 6.986], [7.741, 4.49, 7.581], [3.735, 5.393, 5.438], [3.488, 9.955, 0.614], [9.661, 4.728, 5.568], [10.334, 1.753, 3.403], [9.603, 1.681, 8.142], [6.787, 2.431, 9.417], [8.304, 7.238, 0.31], [10.807, 5.544, 0.034], [3.608, 9.821, 7.506], [1.494, 8.295, 9.879], [9.888, 9.866, 8.052], [0.805, 9.892, 2.505], [7.632, 2.232, 5.806], [10.068, 10.826, 5.434], [2.543, 1.739, 1.195]]}}, "run_times": ["melt and quench on the learned potential PET-MAD-S 1.6 (with VASP's single points, to correct its pressure), 6 runs (96 to 101 atoms): 2,150 to 3,484 s each on 16 vCPUs (AMD EPYC, Intel Xeon).", "r²SCAN+rVV10 relaxation in VASP, 6 runs (96 to 101 atoms): 930 to 3,825 s each on 16 vCPUs (AMD EPYC, Intel Xeon).", "r²SCAN response to a field in VASP, 4 runs (96 to 101 atoms): 2,972 to 3,815 s each on 16 vCPUs (AMD EPYC).", "r²SCAN+rVV10 force constants in VASP, 4 runs (96 to 101 atoms): 1,142 to 2,319 s each on 16 vCPUs (AMD EPYC).", "r²SCAN+rVV10 elastic constants in VASP, 6 runs (96 to 101 atoms): 1,708 to 3,000 s each on 16 vCPUs (AMD EPYC, Intel Xeon).", "HSE06 levels in VASP, 4 runs (96 to 101 atoms): 231 to 332 s each on 16 vCPUs (AMD EPYC, Intel Xeon).", "r²SCAN optical spectrum in VASP, 4 runs (96 to 101 atoms): 1,275 to 2,354 s each on 16 vCPUs (AMD EPYC, Intel Xeon).", "r²SCAN response to a field in VASP (again, by damped steps, as the Born charges had missed their sum rule) (96 atoms): 3,813 s on 16 vCPUs (AMD EPYC)."]}